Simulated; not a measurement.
{"formula": "VO(PO4)", "space_group": "Cc", "property": "Seebeck coefficient against doping and temperature", "of": {"carriers": "holes"}, "method": {"name": "Boltzmann equation at a constant relaxation time, on r²SCAN's bands with spin–orbit coupling", "program": "The DFT code and BoltzTraP2 26.3.1", "known_error": "In our only tests with gaps over 1 eV in r²SCAN, on three oxides and TiCoSb, whose gaps reach 2.2 eV, it fell short of all 14 measured coefficients, typically by a third."}, "notes": ["BoltzTraP2 interpolated the bands from 262 k-points that symmetry leaves distinct, and misses further points near the edges by about 1 meV.", "Each mass is that of one parabolic band with as many holes and the same conductivity or Seebeck coefficient.", "The values without an axis are for grains of all orientations side by side. In so low a symmetry the axes are the conductivity's principal ones, which are found anew at each doping and temperature.", "While one sign of carrier conducts, the coefficient depends on how the relaxation time changes with energy, and not on its length. The second set of values has scattering in proportion to the density of states, which in doped crystals missed measurements by more, nearly always falling short, and sometimes had the wrong sign.", "Doping only moves the Fermi level in the static crystal's bands, which is crude at 10²¹ per cm³. Phonon drag and polarons are left out, and whether the crystal can be so doped or so heated isn't calculated.", "The remaining notes are on the crystal's structure and ground state.", "In our tests on thirteen oxides of pentavalent V, the gap in r²SCAN was from 13% narrower than the measured one to 30% wider, and more often wider."], "caution": "Some of these results are doubtful; see the notes after them.", "values": {"net_doping_per_cm3": [1e+18, 1e+19, 1e+20, 1e+21], "seebeck_coefficient_microvolt_per_K": {"300 K": [721, 523, 327, 145], "600 K": [789, 591, 393, 196], "900 K": [821, 623, 424, 226]}, "seebeck_coefficient_with_scattering_by_density_of_states_microvolt_per_K": {"300 K": [652, 454, 260, 96], "600 K": [753, 554, 358, 171], "900 K": [799, 600, 402, 208]}, "seebeck_coefficient_by_axis_microvolt_per_K": {"best conducting": {"300 K": [726, 528, 333, 154], "600 K": [798, 599, 401, 204], "900 K": [826, 628, 430, 231]}, "second": {"300 K": [726, 528, 332, 147], "600 K": [788, 590, 392, 194], "900 K": [818, 620, 422, 223]}, "third": {"300 K": [699, 501, 304, 116], "600 K": [764, 565, 367, 171], "900 K": [808, 610, 411, 216]}}, "conductivity_over_relaxation_time_1e18_per_ohm_m_s": {"300 K": [0.0094, 0.094, 0.93, 8.5], "600 K": [0.0071, 0.071, 0.7, 6.5], "900 K": [0.0056, 0.055, 0.55, 5.2]}, "conductivity_over_relaxation_time_by_axis_1e18_per_ohm_m_s": {"best conducting": {"300 K": [0.013, 0.13, 1.3, 12], "600 K": [0.01, 0.1, 1.0, 9.6], "900 K": [0.0083, 0.083, 0.83, 7.9]}, "second": {"300 K": [0.01, 0.1, 1.0, 9.5], "600 K": [0.0078, 0.078, 0.78, 7.2], "900 K": [0.0061, 0.061, 0.61, 5.7]}, "third": {"300 K": [0.0051, 0.051, 0.5, 4.1], "600 K": [0.0031, 0.031, 0.31, 2.6], "900 K": [0.0022, 0.022, 0.22, 2.0]}}, "fermi_level_below_the_valence_band_top_eV": {"300 K": [-0.15, -0.09, -0.03, 0.05], "600 K": [-0.37, -0.25, -0.13, 0.0], "900 K": [-0.6, -0.42, -0.24, -0.05]}, "conductivity_mass_in_electron_masses": {"300 K": [3.0, 3.0, 3.0, 3.3], "600 K": [4.0, 4.0, 4.0, 4.3], "900 K": [5.1, 5.1, 5.1, 5.4]}, "seebeck_mass_in_electron_masses": {"300 K": [5.8, 5.8, 5.9, 5.8], "600 K": [4.9, 4.9, 4.9, 4.6], "900 K": [4.2, 4.2, 4.2, 4.0]}, "highest_power_factor_over_relaxation_time_1e10_W_per_m_K2_s": {"300 K": 18, "600 K": 25, "900 K": 26}, "doping_at_that_power_factor_per_cm3": {"300 K": 8e+20, "600 K": 1e+21, "900 K": 1e+21}, "seebeck_coefficient_at_that_power_factor_microvolt_per_K": {"300 K": 162, "600 K": 196, "900 K": 226}, "gap_of_these_bands_eV": 2.03}, "structure": {"cell": {"a": 7.241, "b": 6.946, "c": 7.253, "beta": 116.2}, "sites": [["V", "4a", 0, 0.2308, 0], ["P", "4a", 0.2084, 0.3753, 0.7094], ["O", "4a", 0.0482, 0.4936, 0.0433], ["O", "4a", 0.0989, 0.2445, 0.7983], ["O", "4a", 0.1932, 0.1548, 0.1932], ["O", "4a", 0.3059, 0.2461, 0.6056], ["O", "4a", 0.3739, 0.4956, 0.8789]], "relaxed_in": "r²SCAN", "starting_structure": "a calculated one from the Materials Project"}, "ground_state": {"method": "r²SCAN", "program": "dft", "energy_above_hull_meV_per_atom": 0, "magnetic_order": "none"}, "notes_on_the_results": {"notes": ["The bands have a gap of 2.03 eV, against a gap of 2.03 eV without spin–orbit coupling.", "Within 0.3 eV of their top, the valence bands have maxima at the zone-boundary point k = (0.5, 0.5, −0.5) (2 valleys), at Γ (one valley, 0.03 eV lower) and at the zone-boundary point k = (0, 0, 0.5) (one valley, 0.19 eV lower). Here k is in the reciprocal axes of the conventional cell. Valleys with a barrier of under 15 meV between them count as one.", "The highest power factor is sought among the dopings of 10¹⁷ to 10²¹ per cm³ that give the coefficient the carriers' own sign, and leave the Fermi level within 0.5 eV of the gap. At 600 and 900 K it is still rising at one of those limits."]}, "run_times": {"this_property": ["r²SCAN+SOC single point with band energies, 2 runs (14 atoms, 75 k-points): 21 s (bands at 70 k-points) and 50 s (bands at 228 k-points) on 16 vCPUs (AMD EPYC).", "BoltzTraP2, band interpolation and Boltzmann transport (14 atoms, 18 bands, 262 irreducible k-points): 7 s on 4 vCPUs (AMD EPYC).", "BoltzTraP2, band interpolation and search for valleys (14 atoms, 18 bands, 262 irreducible k-points): 3 s on 4 vCPUs (AMD EPYC).", "Together these used 20 vCPU-minutes."]}}